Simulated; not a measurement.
{"formula": "BaCaPdGa", "space_group": "R3m", "property": "one free layer's structure and bands, and the energy to peel it off the crystal", "method": {"name": "r²SCAN+rVV10", "program": "dft", "known_error": "Layers with moments or a Hubbard U are all but untested against measurement, and in our tests of r²SCAN+rVV10 on others its exfoliation energies lay within the wide scatter of measurements for three crystals and 35% under the one measurement for a fourth, and of gapless layers only graphene has been compared, whose work function it put 0.3 eV too low."}, "notes": ["The layer is polar, so its work functions are for its lower face and then its upper one, by the heights in its structure.", "The layer's values leave out spin–orbit coupling.", "r²SCAN can give a metal moments that the real one lacks, so the layer's may be false, and so may the bands that it has with them.", "The layer was relaxed with about 14 Å of vacuum between its images, keeping its symmetry, and wasn't tested for distortions or unstable vibrations. Its cell is converged to about 0.3% by its stress, with any steps made between relaxations in fixed cells.", "The space group and the ground state are the bulk crystal's, as are the sizes of the errors in the later notes, though their warnings about the method hold for the layer too."], "caution": "Some of these results are doubtful; see the notes after them.", "values": {"exfoliation_energy_meV_per_Å2": 35.2, "exfoliation_energy_meV_per_atom": 150, "exfoliation_energy_from_a_better_stacking_meV_per_Å2": 36.4, "layer_band_gap_eV": 0.0, "layer_states_at_fermi_level_per_eV_per_atom": 0.77, "layer_work_function_eV": [2.83, 2.55], "layer_step_in_vacuum_level_eV": 0.28, "layer_magnetic_order": "ferromagnetic", "layer_net_moment_μB_per_formula_unit": 0.6, "layer_thickness_between_outermost_nuclei_Å": 3.8, "layer_strain_when_freed_percent": 0.9, "layer_spacing_in_the_crystal_Å": 7.73, "shortest_contact_between_layers_Å": 4.55}, "structure": {"free_layer": {"layer_group_in_its_standard_setting": "p3m1", "cell": {"a": 4.471, "b": 4.471, "gamma": 120.0}, "columns": ["element", "x", "y", "height_Å"], "atoms": [["Ba", 0.0, 0.0, -1.9], ["Ca", 0.0, 0.0, 1.9], ["Pd", 0.3333, 0.6667, 0.284], ["Ga", 0.6667, 0.3333, 0.237]], "relaxed_in": "r²SCAN+rVV10"}, "bulk_crystal": {"cell": {"a": 4.432, "c": 23.188}, "sites": [["Ba", "3a", 0, 0, 0], ["Ca", "3a", 0, 0, 0.1709], ["Pd", "3a", 0, 0, 0.4282], ["Ga", "3a", 0, 0, 0.7634]], "relaxed_in": "r²SCAN+rVV10", "starting_structure": "a calculated one from the Alexandria database"}}, "ground_state": {"method": "r²SCAN+rVV10", "program": "dft", "energy_above_hull_meV_per_atom": 93, "magnetic_order": "ferrimagnetic"}, "notes_on_the_results": {"notes": ["Those differ slightly, which adds to the error of any difference between the runs, and can by itself fail a check.", "By an estimate from runs of rigid layers, the crystal would gain 1.2 meV/Å² by sliding its layers to another stacking.", "The free layer keeps the order of spins that it has within the crystal, though the crystal as a whole is ferrimagnetic, and no other was tried.", "The shortest contact between the crystal's layers is Ba–Ca, which may be partly a chemical bond, unlike those in the van der Waals crystals of our tests.", "The remaining notes are on the crystal's structure and ground state.", "DFT often gives a metal weak moments that the real one lacks, so this one's may not be real."]}, "run_times": {"this_property": ["r²SCAN+rVV10 single point, 6 runs (4 atoms, 1,521 k-points, spin-polarised): 72 s to 2.2 min each on 16 vCPUs (Intel Xeon), summing to 9.6 min.", "r²SCAN+rVV10 single point, 2 runs (4 atoms, 169 k-points, spin-polarised, cell with vacuum): 1.7 to 1.9 min each on 4 vCPUs (Intel Xeon).", "r²SCAN+rVV10 relaxation in a fixed cell, 3 runs (4 atoms, 169 k-points, spin-polarised, cell with vacuum): from 62 s (3 steps) to 3.6 min (5 steps) on 16 vCPUs (Intel Xeon), summing to 5.9 min.", "r²SCAN+rVV10 single point with band energies (4 atoms, 169 k-points, bands at 111 k-points, spin-polarised, cell with vacuum): 43 s on 16 vCPUs (Intel Xeon).", "Together these used 4.6 vCPU-hours."]}}